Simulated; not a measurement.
{"material": "amorphous SiO₂/largely crystalline HfO₂ with an oxide layer of 75% Lu and 25% Ho", "family": "dipole layers between amorphous silica and largely crystalline hafnia", "design": {"dopant": "Ho", "codopant": "Lu", "share": 75}, "added_cations_1e14_per_cm2": {"Ho": 1.81, "Lu": 5.44}, "method": "Learned potentials made this structure. NEP89 quenched the two films, and PET-MAD relaxed them, and then, with every mass set to 25 u, melted the middle of the stack at 5000 K, held it at 3200 K for 4.5 ps, cooled it to 1400 K in 9 ps and then to 100 K, and relaxed it. r²SCAN in our DFT code at 500 eV (PAW, Γ point, dipole correction) then relaxed it for up to 12 steps, towards 0.12 eV/Å. Atoms tagged 0 stayed where the potentials put them, and those tagged 2 moved as one body. The undoped stacks' and crystalline oxides' values were calculated beforehand in our DFT code, with the same PAW files. A threshold shift is the vacuum step of a blank, which is the same stack with a layer of HfO₂, less this stack's. The learned potential is poor for open 4f shells, so it melted Y in place of Ho, and only the DFT relaxation tells the two apart. There Ho is trivalent, with its 4f electrons held in the core, so their levels are left out of the gap.", "check_against_measurements": "This method missed its check: for six elements, differences between mean shifts were 0.32 V off, where 0.25 was allowed and predicting no change gives 0.44. That supports a large change's direction, and not its size. The other quantities are unchecked. No measured shift was compared for Ho. No measured shift was compared for Lu.", "limits": "There is no silicon channel, gate metal or fixed charge, and the layer was put at the interface by hand. The potentials have no explicit long-range electrostatics. PET-MAD's energies favour large dipoles more than r²SCAN's do, so it probably exaggerates differences between layers. The slab's free faces can set its gap. The melt's height is fixed by an assumed volume for each oxide, which the added thickness mostly repeats.", "note": "This is one small glass. Its step scatters from glass to glass by 0.6 to 1.2 V, depending on the layer, so only the mean of many is a prediction. A state's shares are as our DFT code divides it among the atoms, and another division would give other shares.", "caution": "Some of these results are doubtful; see the notes after them.", "zero_of_the_shifts": "The blank only adds HfO₂ to HfO₂, which should shift nothing, yet its vacuum step lies 0.26 ± 0.05 V from that of the stack with no layer, for an unknown cause. So the zero of these shifts is unsure by about that much, and those from the blank were mostly more negative than the measured ones. This layer's mean shift is negative from the blank and positive from the stack with no layer, so the calculation doesn't show which way it moves a threshold.", "threshold_shift_of_all_cells_V": {"mean": -0.136, "standard_error": 0.077, "cells": 128, "mean_from_the_stack_with_no_layer": 0.129}, "r2SCAN": {"vacuum_step_hafnia_less_silica_eV": -1.167, "slab_gap_eV": 3.769, "highest_filled_state_shares": {"O": 0.96, "Si": 0.01, "Hf": 0.01, "Lu": 0.02, "Ho": 0.0}, "lowest_empty_state_shares": {"O": 0.39, "Si": 0.0, "Hf": 0.6, "Lu": 0.0, "Ho": 0.0}, "threshold_shift_V": 0.065, "largest_force_left_eV_per_angstrom": 0.079, "dopants": {"Ho": {"effective_coordination_number": 4.56, "oxygen_bond_angstrom": 2.213, "share_of_its_oxygens_on_Si": 0.4, "share_of_its_oxygens_on_Hf": 0.6}, "Lu": {"effective_coordination_number": 5.35, "oxygen_bond_angstrom": 2.204, "share_of_its_oxygens_on_Si": 0.38, "share_of_its_oxygens_on_Hf": 0.79}}, "Si_O_Si_bridges": 42, "oxygens_on_one_Si": 12, "O_O_bonds": 0}, "structure_from_the_learned_potentials": {"cell_angstrom": [10.5, 10.5, 29.0], "elements": "O Si O Si O O Si Si O Si O Si O O O O Si O O O O Si Si O O O Si O O O O O Si O O O O Si O O O O Si O O Si Si Si O O O Si O O Si O O O O O O Si Si O O O O O Si Si Si Si O O O O O Hf O Hf O Hf O O O O Hf O O O Hf O O O Hf Hf O O O O O Hf O O O Hf O O O O O Hf Hf Hf Hf Hf Hf O O Hf O O O O Hf Hf O Hf O O Hf O Hf O O O O Hf Hf Hf O O O O O O Lu O Lu Lu Ho O O O O Lu O Lu Ho O O Lu O O", "tags": "11000111100000111010100001100110101010001001010000001100100111111111110012121112111122121221121111122122122212211212212221221212222211112212121111111111111111111111", "positions_angstrom": [[10.349, 1.784, 12.573], [6.626, 1.177, 10.668], [5.775, 4.204, 5.58], [0.482, 7.724, 6.223], [7.397, 4.171, 7.59], [2.727, 3.671, 10.002], [4.287, 10.429, 11.807], [3.836, 6.877, 11.681], [7.548, 3.981, 13.064], [7.151, 4.893, 6.143], [1.87, 5.605, 8.458], [2.647, 4.184, 8.469], [4.549, 8.046, 6.481], [10.038, 4.964, 7.454], [6.828, 2.445, 9.64], [6.942, 5.428, 10.831], [6.308, 6.619, 9.917], [0.224, 9.252, 5.679], [7.604, 7.701, 9.825], [6.677, 8.81, 7.594], [5.142, 1.313, 11.316], [1.114, 0.074, 6.131], [10.056, 5.0, 5.823], [2.691, 8.866, 8.384], [0.391, 0.531, 7.5], [1.096, 5.009, 11.639], [2.499, 4.188, 11.521], [0.072, 7.45, 7.799], [1.223, 1.496, 5.35], [10.069, 6.035, 9.914], [1.499, 1.654, 14.789], [8.544, 4.627, 5.319], [2.359, 8.938, 9.98], [0.797, 4.043, 5.343], [2.316, 2.962, 12.555], [3.434, 2.932, 5.634], [6.902, 10.287, 9.816], [5.918, 7.465, 7.112], [4.088, 4.281, 7.733], [10.306, 6.548, 5.341], [3.459, 10.025, 10.455], [8.363, 1.619, 7.684], [0.286, 5.98, 8.479], [9.502, 3.537, 10.834], [2.669, 10.062, 6.185], [7.502, 5.422, 12.409], [9.507, 0.617, 8.307], [7.537, 9.067, 8.94], [5.611, 6.534, 8.404], [2.092, 7.518, 6.171], [8.942, 9.605, 8.412], [4.738, 3.371, 6.537], [7.939, 1.408, 11.661], [9.815, 1.161, 9.841], [7.131, 2.637, 8.074], [1.788, 3.089, 7.596], [9.13, 5.88, 12.169], [5.706, 2.26, 7.307], [6.842, 6.506, 6.175], [6.911, 6.455, 13.476], [2.638, 7.502, 10.787], [9.42, 1.935, 11.211], [7.336, 0.341, 16.027], [5.168, 7.212, 10.84], [3.652, 5.26, 11.877], [0.805, 9.189, 10.263], [2.111, 4.388, 16.355], [0.212, 3.826, 14.072], [1.072, 2.52, 13.539], [10.073, 4.984, 11.186], [1.808, 2.898, 5.959], [3.081, 8.616, 6.819], [0.322, 5.658, 17.878], [2.07, 9.021, 23.677], [7.411, 5.664, 18.071], [5.57, 9.019, 23.673], [0.383, 0.094, 17.856], [0.34, 6.82, 19.628], [9.148, 7.956, 19.417], [3.821, 2.621, 23.239], [2.38, 2.144, 18.501], [3.856, 0.973, 19.443], [5.32, 8.002, 19.334], [3.81, 4.908, 18.311], [3.823, 4.091, 21.848], [7.322, 4.09, 21.857], [5.78, 4.25, 18.322], [2.079, 6.578, 23.622], [3.993, 10.395, 17.826], [0.32, 4.094, 21.861], [7.32, 2.617, 23.244], [8.75, 10.011, 15.838], [5.64, 0.122, 20.074], [9.07, 6.577, 23.629], [3.682, 6.769, 19.45], [0.498, 1.227, 19.438], [7.301, 0.444, 17.705], [0.568, 8.186, 13.058], [1.945, 5.3, 20.005], [2.074, 3.77, 23.669], [7.324, 1.365, 21.658], [2.449, 8.606, 14.061], [3.829, 6.619, 21.663], [0.313, 1.368, 21.663], [1.991, 7.848, 19.556], [5.573, 5.208, 22.145], [0.318, 9.339, 21.863], [7.323, 6.617, 21.666], [3.549, 9.252, 15.595], [3.819, 9.339, 21.856], [9.068, 3.768, 23.677], [9.106, 4.42, 18.236], [1.911, 4.105, 18.272], [3.822, 7.87, 23.25], [9.729, 8.73, 14.528], [0.32, 7.873, 23.257], [9.07, 5.209, 22.153], [2.079, 0.18, 20.104], [5.572, 1.325, 23.609], [7.32, 7.869, 23.253], [3.819, 1.364, 21.657], [9.023, 0.444, 19.834], [7.322, 9.337, 21.859], [5.572, 6.575, 23.623], [5.056, 8.756, 17.056], [0.319, 2.621, 23.247], [7.623, 3.157, 18.748], [5.571, 10.453, 22.14], [0.322, 6.62, 21.671], [9.068, 9.02, 23.681], [2.069, 10.456, 22.146], [5.568, 3.767, 23.67], [7.135, 7.12, 19.453], [4.016, 7.537, 13.13], [0.042, 3.081, 18.736], [8.91, 4.428, 16.157], [2.069, 1.329, 23.614], [9.069, 10.457, 22.147], [7.111, 1.373, 19.506], [2.073, 5.21, 22.147], [5.253, 2.434, 19.052], [9.066, 1.326, 23.62], [9.184, 5.386, 20.03], [5.68, 5.51, 19.972], [5.688, 4.676, 16.381], [7.409, 1.771, 15.394], [8.663, 3.081, 14.49], [5.492, 7.31, 15.6], [0.484, 5.508, 15.475], [7.282, 6.21, 15.931], [2.15, 0.324, 16.385], [3.679, 7.317, 17.498], [0.957, 9.414, 15.285], [5.59, 9.565, 12.144], [6.154, 9.875, 15.531], [6.158, 8.481, 13.719], [7.163, 8.171, 17.613], [8.99, 9.526, 17.986], [9.798, 8.188, 11.37], [3.186, 10.259, 12.989], [2.129, 6.706, 14.916], [3.807, 5.85, 16.006], [9.323, 7.057, 15.458], [8.416, 8.86, 13.019]]}, "structure_after_r2SCAN": {"cell_angstrom": [10.5, 10.5, 29.0], "elements": "O Si O Si O O Si Si O Si O Si O O O O Si O O O O Si Si O O O Si O O O O O Si O O O O Si O O O O Si O O Si Si Si O O O Si O O Si O O O O O O Si Si O O O O O Si Si Si Si O O O O O Hf O Hf O Hf O O O O Hf O O O Hf O O O Hf Hf O O O O O Hf O O O Hf O O O O O Hf Hf Hf Hf Hf Hf O O Hf O O O O Hf Hf O Hf O O Hf O Hf O O O O Hf Hf Hf O O O O O O Lu O Lu Lu Ho O O O O Lu O Lu Ho O O Lu O O", "tags": "11000111100000111010100001100110101010001001010000001100100111111111110012121112111122121221121111122122122212211212212221221212222211112212121111111111111111111111", "positions_angstrom": [[10.397, 1.7, 12.522], [6.636, 1.178, 10.667], [5.775, 4.204, 5.58], [0.482, 7.724, 6.223], [7.397, 4.171, 7.59], [2.736, 3.639, 9.983], [4.283, 10.45, 11.762], [3.874, 6.856, 11.637], [7.539, 3.889, 12.942], [7.151, 4.893, 6.143], [1.87, 5.605, 8.458], [2.647, 4.184, 8.469], [4.549, 8.046, 6.481], [10.038, 4.964, 7.454], [6.846, 2.45, 9.641], [6.996, 5.377, 10.748], [6.347, 6.592, 9.89], [0.224, 9.252, 5.679], [7.628, 7.685, 9.796], [6.677, 8.81, 7.594], [5.152, 1.336, 11.312], [1.114, 0.074, 6.131], [10.056, 5.0, 5.823], [2.691, 8.866, 8.384], [0.391, 0.531, 7.5], [1.141, 5.011, 11.608], [2.529, 4.168, 11.498], [0.072, 7.45, 7.799], [1.223, 1.496, 5.35], [10.073, 6.013, 9.915], [1.511, 1.619, 14.745], [8.544, 4.627, 5.319], [2.366, 8.958, 9.972], [0.797, 4.043, 5.343], [2.353, 2.942, 12.531], [3.434, 2.932, 5.634], [6.902, 10.293, 9.799], [5.918, 7.465, 7.112], [4.088, 4.281, 7.733], [10.306, 6.548, 5.341], [3.453, 10.074, 10.406], [8.363, 1.619, 7.684], [0.286, 5.98, 8.479], [9.563, 3.5, 10.814], [2.669, 10.062, 6.185], [7.522, 5.346, 12.332], [9.507, 0.617, 8.307], [7.537, 9.067, 8.94], [5.611, 6.534, 8.404], [2.092, 7.518, 6.171], [8.942, 9.605, 8.412], [4.738, 3.371, 6.537], [7.968, 1.38, 11.645], [9.846, 1.144, 9.823], [7.131, 2.637, 8.074], [1.788, 3.089, 7.596], [9.148, 5.819, 12.16], [5.706, 2.26, 7.307], [6.842, 6.506, 6.175], [6.916, 6.369, 13.392], [2.695, 7.52, 10.757], [9.449, 1.899, 11.19], [7.295, 0.284, 15.876], [5.241, 7.18, 10.853], [3.692, 5.239, 11.82], [0.811, 9.172, 10.254], [2.111, 4.323, 16.17], [0.206, 3.771, 13.948], [1.097, 2.468, 13.484], [10.113, 4.95, 11.184], [1.808, 2.898, 5.959], [3.081, 8.616, 6.819], [0.318, 5.557, 17.694], [2.068, 8.93, 23.493], [7.412, 5.57, 17.914], [5.569, 8.928, 23.489], [0.371, -0.018, 17.692], [0.343, 6.716, 19.445], [9.153, 7.854, 19.244], [3.819, 2.53, 23.055], [2.37, 2.033, 18.291], [3.856, 0.894, 19.269], [5.318, 7.888, 19.176], [3.811, 4.782, 18.143], [3.822, 4.0, 21.664], [7.321, 3.998, 21.674], [5.784, 4.154, 18.143], [2.077, 6.487, 23.438], [4.001, 10.306, 17.675], [0.318, 4.003, 21.677], [7.318, 2.526, 23.06], [8.726, 9.993, 15.673], [5.633, 0.034, 19.899], [9.068, 6.486, 23.445], [3.685, 6.646, 19.272], [0.492, 1.132, 19.254], [7.266, 0.355, 17.546], [0.545, 8.109, 12.943], [1.937, 5.185, 19.824], [2.072, 3.678, 23.485], [7.323, 1.273, 21.474], [2.423, 8.558, 13.946], [3.827, 6.528, 21.479], [0.311, 1.276, 21.479], [1.996, 7.729, 19.373], [5.571, 5.117, 21.962], [0.316, 9.248, 21.68], [7.322, 6.526, 21.483], [3.508, 9.157, 15.496], [3.817, 9.248, 21.673], [9.067, 3.677, 23.493], [9.101, 4.319, 18.067], [1.911, 4.003, 18.073], [3.82, 7.779, 23.066], [9.718, 8.692, 14.4], [0.318, 7.781, 23.073], [9.069, 5.118, 21.969], [2.075, 0.099, 19.924], [5.57, 1.234, 23.425], [7.319, 7.778, 23.069], [3.818, 1.273, 21.474], [9.015, 0.346, 19.656], [7.321, 9.245, 21.675], [5.57, 6.484, 23.439], [5.044, 8.666, 16.916], [0.317, 2.53, 23.063], [7.624, 3.057, 18.565], [5.57, 10.362, 21.956], [0.321, 6.529, 21.488], [9.067, 8.929, 23.497], [2.067, 10.365, 21.962], [5.566, 3.676, 23.486], [7.139, 7.019, 19.289], [4.05, 7.504, 13.088], [0.04, 2.98, 18.543], [8.895, 4.363, 15.99], [2.067, 1.238, 23.43], [9.067, 10.365, 21.963], [7.096, 1.289, 19.336], [2.072, 5.118, 21.963], [5.254, 2.346, 18.888], [9.065, 1.235, 23.436], [9.188, 5.28, 19.854], [5.682, 5.403, 19.8], [5.702, 4.596, 16.214], [7.328, 1.721, 15.251], [8.658, 2.982, 14.367], [5.495, 7.245, 15.45], [0.468, 5.467, 15.341], [7.289, 6.152, 15.794], [2.147, 0.237, 16.283], [3.692, 7.197, 17.33], [0.937, 9.395, 15.133], [5.58, 9.568, 12.064], [6.127, 9.802, 15.382], [6.161, 8.414, 13.596], [7.167, 8.081, 17.45], [8.968, 9.44, 17.829], [9.787, 8.131, 11.279], [3.171, 10.241, 12.924], [2.115, 6.652, 14.765], [3.822, 5.76, 15.803], [9.326, 7.042, 15.367], [8.406, 8.799, 12.889]]}, "notes_on_the_results": {"known_limit": "Where our DFT code holds a lanthanide's 4f shell in the core, it uses pslibrary's PAW files with an added f projector. That projector was set by agreement with VASP, so a repeat in VASP isn't wholly independent. "}, "run_times": ["melt and quench of 2 cells with the learned potential PET-MAD, 64 runs (164 atoms): 2,231 to 6,120 s each on 4 vCPUs (AMD EPYC, Intel Xeon).", "r²SCAN relaxation in our DFT code, 128 runs (164 atoms): 119 to 1,340 s each on 16 vCPUs (AMD EPYC, Intel Xeon).", "HSE06 single point in our DFT code, 4 runs (164 atoms): 562 to 1,025 s each on 16 vCPUs (AMD EPYC, Intel Xeon)."]}